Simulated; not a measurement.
{"material": "amorphous SiO₂/largely crystalline HfO₂ with an oxide layer of 50% Hg and 50% Lu", "family": "dipole layers between amorphous silica and largely crystalline hafnia", "design": {"dopant": "Lu", "codopant": "Hg", "share": 50}, "added_cations_1e14_per_cm2": {"Hg": 3.63, "Lu": 3.63}, "method": "Learned potentials made this structure. NEP89 quenched the two films, and PET-MAD relaxed them, and then, with every mass set to 25 u, melted the middle of the stack at 5000 K, held it at 3200 K for 4.5 ps, cooled it to 1400 K in 9 ps and then to 100 K, and relaxed it. r²SCAN at 500 eV (PAW, Γ point, dipole correction) then relaxed it for up to 12 steps, towards 0.12 eV/Å. Atoms tagged 0 stayed where the potentials put them, and those tagged 2 moved as one body. The undoped stacks' and crystalline oxides' values were calculated beforehand in the DFT code, with the same PAW files. A threshold shift is the vacuum step of a blank, which is the same stack with a layer of HfO₂, less this stack's.", "check_against_measurements": "This method missed its check: for six elements, differences between mean shifts were 0.32 V off, where 0.25 was allowed and predicting no change gives 0.44. That supports a large change's direction, and not its size. The other quantities are unchecked. No measured shift was compared for Hg. No measured shift was compared for Lu.", "limits": "There is no silicon channel, gate metal or fixed charge, and the layer was put at the interface by hand. The potentials have no explicit long-range electrostatics. PET-MAD's energies favour large dipoles more than r²SCAN's do, so it probably exaggerates differences between layers. The slab's free faces can set its gap. The melt's height is fixed by an assumed volume for each oxide, which the added thickness mostly repeats.", "note": "This is one small glass. Its step scatters from glass to glass by 0.6 to 1.2 V, depending on the layer, so only the mean of many is a prediction. A state's shares are as the DFT code divides it among the atoms, and another division would give other shares.", "zero_of_the_shifts": "The blank only adds HfO₂ to HfO₂, which should shift nothing, yet its vacuum step lies 0.26 ± 0.05 V from that of the stack with no layer, for an unknown cause. So the zero of these shifts is unsure by about that much, and those from the blank were mostly more negative than the measured ones.", "r2SCAN": {"vacuum_step_hafnia_less_silica_eV": -1.719, "slab_gap_eV": 2.338, "highest_filled_state_shares": {"O": 0.88, "Si": 0.01, "Hf": 0.02, "Lu": 0.03, "Hg": 0.06}, "lowest_empty_state_shares": {"O": 0.5, "Si": 0.01, "Hf": 0.05, "Lu": 0.02, "Hg": 0.43}, "threshold_shift_V": 0.429, "largest_force_left_eV_per_angstrom": 0.077, "dopants": {"Hg": {"effective_coordination_number": 2.32, "oxygen_bond_angstrom": 2.073, "share_of_its_oxygens_on_Si": 0.44, "share_of_its_oxygens_on_Hf": 0.56}, "Lu": {"effective_coordination_number": 5.32, "oxygen_bond_angstrom": 2.23, "share_of_its_oxygens_on_Si": 0.33, "share_of_its_oxygens_on_Hf": 0.71}}, "Si_O_Si_bridges": 42, "oxygens_on_one_Si": 12, "O_O_bonds": 0}, "structure_from_the_learned_potentials": {"cell_angstrom": [10.5, 10.5, 29.0], "elements": "O Si O Si O O O Si Si Si Si O O O O O O O Si O O O O O O O O Si Si O O O Si Si Si Si O O O O O Si O Si Si O O Si O O O Si Si Si O O Si O O O O O O O O O O Si Si O O Si O O O Hf Hf O O O O Hf Hf O O Hf O O O Hf Hf O Hf O O O O O O Hf Hf Hf O Hf Hf O O O O O O O O O Hf Hf Hf O O O O Hf Hf O O O Hf O O Hf O Hf Hf O Hf O O O O Hf O O O O Lu Lu O O O O Hg Hg Lu O O Lu Hg O O Hg O O", "tags": "000111001000100001110011001000101100001100001110000111111100111110111110122111221122221221111121112222111211111111122221222222111121212122122222111111111111111111", "positions_angstrom": [[5.39, 8.342, 5.746], [2.246, 3.444, 5.83], [2.34, 6.485, 7.814], [2.15, 8.606, 11.598], [9.092, 5.29, 10.566], [7.683, 10.174, 16.144], [1.194, 2.421, 5.113], [0.856, 8.887, 6.329], [7.809, 4.47, 10.016], [4.861, 2.137, 6.445], [2.404, 6.354, 6.185], [0.125, 1.775, 7.438], [9.811, 10.0, 10.176], [1.341, 10.381, 5.891], [5.27, 7.155, 8.062], [6.27, 3.005, 6.457], [5.158, 4.375, 8.305], [3.17, 3.478, 9.913], [0.398, 0.618, 10.752], [5.752, 7.07, 12.37], [3.773, 2.955, 5.538], [7.704, 4.504, 8.34], [1.07, 8.024, 12.685], [3.974, 5.468, 11.319], [3.962, 6.274, 5.816], [1.108, 8.76, 7.926], [2.31, 7.92, 10.165], [6.443, 4.4, 7.31], [5.823, 9.786, 6.36], [7.312, 9.922, 5.771], [7.342, 0.422, 10.204], [1.628, 7.661, 5.59], [5.435, 5.492, 12.049], [6.954, 1.852, 10.862], [0.986, 2.712, 8.418], [5.941, 8.342, 8.918], [6.418, 5.698, 6.317], [5.719, 9.681, 7.989], [10.304, 1.21, 12.116], [0.035, 6.303, 14.706], [4.353, 1.982, 7.996], [0.433, 1.247, 5.934], [5.031, 0.62, 5.886], [8.786, 10.09, 6.324], [1.15, 7.332, 14.221], [5.066, 8.469, 10.245], [1.618, 10.142, 11.427], [1.553, 7.498, 8.828], [9.752, 8.802, 6.061], [9.444, 0.815, 5.472], [1.853, 4.984, 5.495], [2.77, 4.354, 11.249], [0.096, 5.237, 9.974], [5.131, 8.483, 11.849], [8.073, 2.916, 10.369], [2.66, 3.576, 12.629], [6.247, 9.43, 16.381], [5.539, 2.411, 10.26], [0.121, 3.906, 9.065], [8.699, 10.322, 7.939], [7.54, 8.455, 9.357], [6.557, 5.004, 10.942], [5.288, 4.76, 13.494], [0.227, 6.664, 9.229], [1.12, 1.616, 9.684], [2.088, 3.343, 7.429], [1.349, 5.122, 10.99], [8.352, 9.909, 9.442], [4.556, 3.089, 9.16], [6.942, 1.756, 12.474], [5.902, 9.707, 12.498], [5.295, 6.881, 6.46], [3.339, 5.856, 16.724], [7.835, 0.548, 23.883], [7.507, 9.298, 22.07], [8.433, 1.314, 17.32], [7.613, 7.118, 18.386], [8.774, 5.387, 18.468], [10.276, 0.553, 23.832], [4.978, 9.305, 21.874], [6.352, 7.47, 20.191], [1.021, 2.031, 16.127], [1.145, 4.048, 22.359], [2.584, 4.047, 23.885], [5.026, 7.553, 23.832], [8.981, 5.799, 23.459], [1.355, 3.986, 15.892], [7.835, 4.048, 23.887], [2.258, 2.298, 22.071], [9.801, 9.126, 16.26], [10.274, 5.87, 19.706], [0.565, 4.016, 20.191], [4.958, 5.854, 19.767], [6.24, 0.475, 20.288], [2.585, 0.548, 23.885], [8.229, 3.657, 15.753], [9.17, 10.207, 18.266], [0.665, 0.564, 20.154], [7.507, 2.3, 22.072], [3.73, 5.798, 23.46], [3.73, 9.297, 23.459], [6.395, 4.05, 22.36], [5.018, 10.425, 16.083], [10.202, 2.278, 19.726], [10.396, 9.21, 19.595], [2.257, 9.298, 22.07], [6.043, 5.861, 18.038], [8.254, 2.138, 19.349], [3.942, 7.715, 19.426], [0.763, 8.767, 17.826], [9.962, 0.727, 15.878], [4.073, 0.054, 18.675], [1.065, 7.499, 20.147], [3.575, 8.615, 12.342], [6.152, 2.362, 19.598], [1.144, 0.549, 22.359], [8.981, 2.299, 23.46], [10.276, 4.054, 23.829], [10.23, 2.306, 21.875], [6.259, 4.228, 20.291], [7.836, 7.548, 23.884], [1.145, 7.549, 22.357], [8.98, 9.298, 23.459], [2.585, 7.547, 23.883], [10.229, 9.308, 21.873], [10.229, 5.807, 21.874], [5.172, 9.289, 19.671], [10.11, 2.554, 17.697], [9.051, 7.664, 19.712], [2.852, 4.192, 17.636], [2.257, 5.797, 22.07], [4.31, 1.4, 17.24], [6.395, 7.549, 22.359], [4.176, 3.298, 16.063], [6.394, 0.548, 22.358], [6.149, 8.108, 15.439], [7.508, 5.798, 22.073], [10.276, 7.554, 23.83], [3.14, 5.245, 19.309], [3.73, 2.298, 23.461], [4.98, 2.304, 21.876], [5.025, 4.053, 23.832], [5.026, 0.55, 23.831], [4.979, 5.807, 21.875], [0.653, 10.436, 13.582], [2.328, 7.239, 18.174], [6.43, 1.785, 17.587], [8.788, 7.452, 16.765], [2.352, 2.011, 17.554], [0.876, 5.635, 17.992], [7.601, 2.875, 13.965], [4.346, 7.457, 14.875], [9.908, 5.232, 16.411], [9.432, 9.235, 14.198], [1.131, 8.662, 15.19], [3.257, 4.424, 14.391], [6.174, 4.293, 16.483], [2.619, 6.559, 14.192], [1.91, 1.192, 14.654], [7.674, 9.494, 13.335], [4.472, 3.001, 18.642], [6.331, 8.875, 17.958]]}, "structure_after_r2SCAN": {"cell_angstrom": [10.5, 10.5, 29.0], "elements": "O Si O Si O O O Si Si Si Si O O O O O O O Si O O O O O O O O Si Si O O O Si Si Si Si O O O O O Si O Si Si O O Si O O O Si Si Si O O Si O O O O O O O O O O Si Si O O Si O O O Hf Hf O O O O Hf Hf O O Hf O O O Hf Hf O Hf O O O O O O Hf Hf Hf O Hf Hf O O O O O O O O O Hf Hf Hf O O O O Hf Hf O O O Hf O O Hf O Hf Hf O Hf O O O O Hf O O O O Lu Lu O O O O Hg Hg Lu O O Lu Hg O O Hg O O", "tags": "000111001000100001110011001000101100001100001110000111111100111110111110122111221122221221111121112222111211111111122221222222111121212122122222111111111111111111", "positions_angstrom": [[5.39, 8.342, 5.746], [2.246, 3.444, 5.83], [2.34, 6.485, 7.814], [2.273, 8.611, 11.524], [9.126, 5.279, 10.579], [8.024, 10.202, 15.988], [1.194, 2.421, 5.113], [0.856, 8.887, 6.329], [7.851, 4.469, 9.997], [4.861, 2.137, 6.445], [2.404, 6.354, 6.185], [0.125, 1.775, 7.438], [9.81, 10.008, 10.183], [1.341, 10.381, 5.891], [5.27, 7.155, 8.062], [6.27, 3.005, 6.457], [5.158, 4.375, 8.305], [3.197, 3.48, 9.923], [0.427, 0.604, 10.732], [5.811, 7.094, 12.318], [3.773, 2.955, 5.538], [7.704, 4.504, 8.34], [1.252, 7.908, 12.576], [4.025, 5.482, 11.327], [3.962, 6.274, 5.816], [1.108, 8.76, 7.926], [2.418, 7.91, 10.1], [6.443, 4.4, 7.31], [5.823, 9.786, 6.36], [7.312, 9.922, 5.771], [7.345, 0.428, 10.176], [1.628, 7.661, 5.59], [5.514, 5.514, 11.997], [6.974, 1.857, 10.835], [0.986, 2.712, 8.418], [5.941, 8.342, 8.918], [6.418, 5.698, 6.317], [5.719, 9.681, 7.989], [10.401, 1.208, 12.118], [0.388, 6.203, 14.615], [4.353, 1.982, 7.996], [0.433, 1.247, 5.934], [5.031, 0.62, 5.886], [8.786, 10.09, 6.324], [1.433, 7.297, 14.114], [5.092, 8.519, 10.241], [1.66, 10.112, 11.345], [1.553, 7.498, 8.828], [9.752, 8.802, 6.061], [9.444, 0.815, 5.472], [1.853, 4.984, 5.495], [2.82, 4.367, 11.253], [0.129, 5.232, 9.989], [5.229, 8.534, 11.835], [8.105, 2.917, 10.368], [2.732, 3.604, 12.638], [6.625, 9.393, 16.226], [5.565, 2.42, 10.243], [0.121, 3.906, 9.065], [8.699, 10.322, 7.939], [7.545, 8.449, 9.356], [6.59, 5.037, 10.865], [5.479, 4.775, 13.434], [0.24, 6.676, 9.266], [1.14, 1.613, 9.672], [2.088, 3.343, 7.429], [1.394, 5.115, 10.983], [8.356, 9.904, 9.438], [4.568, 3.088, 9.154], [6.925, 1.772, 12.444], [6.105, 9.674, 12.498], [5.295, 6.881, 6.46], [3.723, 5.714, 16.547], [8.268, 0.505, 23.67], [7.94, 9.255, 21.856], [8.761, 1.407, 17.066], [8.018, 7.07, 18.209], [9.178, 5.343, 18.294], [10.709, 0.51, 23.619], [5.411, 9.262, 21.66], [6.77, 7.412, 19.994], [1.414, 1.961, 15.967], [1.578, 4.005, 22.145], [3.017, 4.004, 23.672], [5.458, 7.51, 23.618], [9.414, 5.755, 23.245], [1.704, 3.915, 15.749], [8.268, 4.005, 23.674], [2.691, 2.255, 21.857], [10.121, 9.117, 16.132], [10.687, 5.845, 19.519], [0.975, 3.956, 19.964], [5.374, 5.821, 19.564], [6.709, 0.418, 20.087], [3.018, 0.504, 23.671], [8.558, 3.35, 15.716], [9.616, 10.251, 18.036], [1.069, 0.539, 19.954], [7.94, 2.256, 21.858], [4.162, 5.754, 23.246], [4.163, 9.254, 23.245], [6.828, 4.007, 22.146], [5.341, 10.319, 15.947], [10.573, 2.229, 19.511], [10.785, 9.203, 19.375], [2.69, 9.255, 21.857], [6.448, 5.82, 17.825], [8.611, 2.133, 19.099], [4.377, 7.686, 19.174], [1.158, 8.719, 17.641], [10.314, 0.739, 15.606], [4.492, 0.076, 18.567], [1.485, 7.462, 19.937], [3.677, 8.746, 12.303], [6.502, 2.305, 19.404], [1.577, 0.505, 22.146], [9.414, 2.256, 23.247], [10.709, 4.011, 23.615], [10.663, 2.262, 21.661], [6.657, 4.175, 20.075], [8.269, 7.505, 23.671], [1.578, 7.505, 22.143], [9.413, 9.255, 23.246], [3.018, 7.504, 23.669], [10.662, 9.264, 21.659], [10.662, 5.764, 21.66], [5.594, 9.263, 19.478], [10.504, 2.567, 17.499], [9.466, 7.638, 19.509], [3.197, 4.1, 17.557], [2.69, 5.754, 21.857], [4.641, 1.337, 17.044], [6.828, 7.505, 22.145], [4.488, 3.192, 15.901], [6.827, 0.505, 22.145], [6.533, 8.068, 15.288], [7.941, 5.754, 21.859], [10.709, 7.51, 23.616], [3.537, 5.24, 19.153], [4.163, 2.254, 23.247], [5.413, 2.261, 21.663], [5.458, 4.009, 23.618], [5.459, 0.507, 23.617], [5.412, 5.764, 21.661], [0.865, 10.462, 13.548], [2.726, 7.192, 17.97], [6.739, 1.76, 17.386], [9.147, 7.444, 16.602], [2.695, 1.938, 17.444], [1.273, 5.583, 17.809], [7.828, 2.69, 13.923], [4.685, 7.46, 14.796], [10.301, 5.069, 16.284], [9.688, 9.134, 14.078], [1.408, 8.639, 15.055], [3.497, 4.446, 14.359], [6.406, 4.245, 16.323], [2.939, 6.604, 14.117], [2.34, 1.057, 14.57], [7.921, 9.387, 13.23], [4.803, 2.967, 18.479], [6.755, 8.842, 17.791]]}, "run_times": ["melt and quench of 2 cells with the learned potential PET-MAD, 64 runs (162 atoms): 2,402 to 5,779 s each on 4 vCPUs (AMD EPYC, Intel Xeon).", "r²SCAN relaxation, 122 runs (162 atoms): 155 to 1,559 s each on 16 vCPUs (AMD EPYC, Intel Xeon).", "HSE06 single point, 3 runs (162 atoms): 502 to 911 s each on 16 vCPUs (AMD EPYC, Intel Xeon)."]}